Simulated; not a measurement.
{"formula": "BiInTeS2", "space_group": "P2_1/m", "property": "point defect", "of": {"defect": "In vacancy"}, "method": {"name": "HSE06 supercell at one k-point, with the atoms held where r²SCAN+rVV10 left them after a search in PBEsol, and corrected for its size", "program": "VASP 6.6.1, with our DFT code for the band gap and the permittivities, and pydefect 0.10.1 for the correction"}, "notes": ["Charges from +3 to −3 were calculated, in a supercell of 50 atoms whose images lie 11.0 Å apart. There, at one mean-value k-point, away from Γ, VASP relaxed 37 defect structures with PBEsol, and then, with r²SCAN+rVV10, the best at each charge that the defect held. A relaxation stops, often at its first step in the second functional, once it is predicted to gain under 4 meV more in the first or 8 meV in the second, and that gain is counted. One that runs out of steps may have up to 50 meV left. The size correction (after Kumagai and Oba) uses a static permittivity of 20 to 109 by axis.", "Only the nearest neighbours are listed, so longer bonds may be left out.", "The remaining notes are on the crystal's structure and ground state.", "With spin–orbit coupling a gap in r²SCAN+rVV10 is usually too narrow, so it needn't be nearer the real one than the gap without."], "caution": "Some of these results are doubtful; see the notes after them.", "values": {"host_band_gap_eV": 1.61, "stable_charges": [3, 1, -1, -3], "further_charges_may_be_stable": true, "transition_levels": [{"charges": "+3/+1", "above_valence_band_eV": 0.45, "below_conduction_band_eV": 1.16}, {"charges": "+1/-1", "above_valence_band_eV": 0.84, "below_conduction_band_eV": 0.77}, {"charges": "-1/-3", "above_valence_band_eV": 1.18, "below_conduction_band_eV": 0.43}]}, "structure": {"cell": {"a": 6.748, "b": 5.321, "c": 7.947, "beta": 96.66}, "sites": [["Bi", "2e", 0.2416, 0.25, 0.4084], ["In", "2e", 0.1172, 0.25, 0.8619], ["Te", "2e", 0.4946, 0.25, 0.7628], ["S", "2e", 0.9015, 0.25, 0.5711], ["S", "2e", 0.9453, 0.25, 0.1215]], "relaxed_in": "r²SCAN+rVV10", "starting_structure": "a calculated one from the Alexandria database"}, "ground_state": {"method": "r²SCAN+rVV10", "program": "our DFT code", "energy_above_hull_meV_per_atom": 110, "magnetic_order": "none"}, "notes_on_the_results": {"notes": ["VASP then ran HSE06 on eight of the defect's structures and on the perfect cell, with the atoms held. Those are the states that were stable in r²SCAN or might become so, and the hybrid hasn't tested any other charge. The valence-band top is the perfect cell's highest level, moved by r²SCAN's step from its k-point to the true top, and the gap of 1.6 eV is HSE06's by our DFT code. These values leave out spin–orbit coupling, which narrows the ground state's gap by 0.12 eV.", "As the Fermi level rises through the gap, the defect's charge goes from +3 to +1, then −1, then −3. (+3/+1) lies 0.45 eV above the valence-band top and 1.16 eV below the conduction-band bottom. It takes more than one electron at once (negative U), and there the charge +2 lies 0.33 eV higher. (+1/−1) lies 0.84 eV above the valence-band top and 0.77 eV below the conduction-band bottom. It takes more than one electron at once (negative U), and there the charge 0 lies 0.77 eV higher by a hydrogen-like estimate. (−1/−3) lies 1.18 eV above the valence-band top and 0.43 eV below the conduction-band bottom. It takes more than one electron at once (negative U), and there the charge −2 lies 0.60 eV higher.", "Counting from the valence-band top, the study from r²SCAN+rVV10's energies, in the same gap, has (+3/+1) at 0.38 eV; (+1/−1) unsettled at 0.64 eV; (−1/−3) at 1.11 eV.", "At a charge of −3, its 4 nearest S (at first 2.48 to 2.70 Å away) move by up to 0.3 Å outwards and 0.2 Å inwards, and its nearest Te (at first 2.75 Å away) moves about 0.05 Å inwards. At a charge of −1, its 4 nearest S (at first 2.48 to 2.70 Å away) move by under 0.05 Å on average, and its nearest Te (at first 2.75 Å away) moves by under 0.05 Å on average. At a charge of +1, one S atom nearby moves 1.4 Å, and then has 1 S at 2.07 Å and 1 In at 2.47 Å, while one other S atom moves 1.2 Å towards the site, and 3 atoms have between them formed 1 S–S bond of 2.07 Å and 1 S–Te bond of 2.71 Å. At a charge of +3, one S atom nearby moves 2.4 Å, into the empty site, and then has 2 S at 2.06 to 2.09 Å.", "At a charge of +1 and −1 at least one starting structure didn't settle, or rearranged the whole cell, and is left out. At a charge of −1 or above, the vacancy's holes can bond the anions around it in many ways. So further starting structures brought those anions together, or moved one towards the empty site. The most promising new structures, if any, were also relaxed in r²SCAN+rVV10, and count where it finds them clearly lower. A still lower one isn't ruled out.", "The study in r²SCAN has these doubts, which the hybrid hasn't tested. With the Fermi level at the valence-band top, Bi on In's site and a distant vacancy of Bi together cost 0.6 eV less, so there this vacancy may turn into such a pair.", "The remaining notes are on the crystal's structure and ground state.", "Spin–orbit coupling narrows the gap in r²SCAN+rVV10 little, if at all. In our tests on such compounds of Pb, Bi or Po, that gap was typically 20 to 30% narrower than HSE06's, which may itself be too wide."], "on_the_method": {"known_error": "This sort of defect wasn't checked systematically, but donors' levels deeper than 0.1 eV were 0.3 eV from measured ones on average, and anion vacancies' 0.5 eV."}}, "run_times": {"this_property": ["Our DFT code, r²SCAN single point, 2 runs (10 atoms): 6 s (36 k-points) and 17 s (150 k-points) on 4 vCPUs (AMD EPYC).", "Our DFT code, r²SCAN single point with band energies (10 atoms, 36 k-points, bands at 97 k-points): 9 s on 16 vCPUs (AMD EPYC).", "Our DFT code, r²SCAN single point with band energies, 4 runs (10 atoms): from 9 s (36 k-points, bands at 10 k-points) to 22 s (36 k-points, bands at 67 k-points) on 4 vCPUs, summing to 55 s.", "Our DFT code, HSE06 single point with band energies (10 atoms, 75 k-points, bands at 9 k-points): 6.4 min on 16 vCPUs (AMD EPYC).", "Our DFT code, r²SCAN DFPT Γ-point phonons, permittivity and Born charges with their ground state (10 atoms, 60 k-points, 280-point k-mesh for the density and further k-points of its own for the field's response): 98 s on 16 vCPUs (AMD EPYC).", "Our DFT code, r²SCAN DFPT Γ-point phonons with their ground state (10 atoms, 210 k-points): 56 s on 16 vCPUs (AMD EPYC).", "pydefect, finite-size charge corrections, 59 runs: 2 to 7 s each on 4 vCPUs (AMD EPYC), summing to 3.0 min.", "Its runs, timed or not, include those on the perfect crystal, and the semilocal search for the defect's structures."]}}